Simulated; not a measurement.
{"formula": "DyPdTl", "space_group": "P-62m", "property": "relaxed structure and formation energy", "method": {"name": "r²SCAN", "program": "our DFT code", "known_error": "On compounds of trivalent lanthanides with 4f in the core in our tests, it missed measured volumes by 1.5% and five formation enthalpies by 0.1 eV per atom on average. Its competing phases and elements may have used one too. Put on one zero, their energies agreed within 0.13 meV per atom in nine of ten, but about one magnetic run in fifty ended in another state."}, "notes": ["The values with spin–orbit coupling rest on a further run, with no atom moved. All the others leave it out. In our tests on six compounds, our DFT code and VASP differed by 0.01 eV per atom on average in the coupling's effect on the formation energy. The coupling's change in the states at the Fermi level is from a coarse mesh of k-points, which in our tests left it up to 0.06 per eV per atom off.", "The hull is built from a list of measured and predicted phases of these elements, in the same method. Most of those were relaxed by a learned potential and then loosely by DFT, which in a few left the potential's cell as it was.", "The states at the Fermi level are averaged over about 0.1 eV.", "A label such as Pd1 counts that element's sites, in the structure's order.", "Dy is calculated as trivalent, with its 4f electrons held in the core, so their moment and levels are left out. Its PAW file is pslibrary's, regenerated with an added f projector that was set by agreement with VASP.", "Holding 4f in the core leaves false steps in formation energy from one lanthanide to the next. The energy above the hull mostly cancels these steps. A frozen 4f shell overstates the lanthanides' contraction. In our r²SCAN tests against measured cells, insulators' volumes were typically 2% too large with Pr or Nd and 1 to 2% too small with Dy to Tm, against 0.5% too large with Y, La or Lu.", "Its values with spin–orbit coupling are our DFT code's without it, plus the changes that VASP finds in r²SCAN, since our DFT code can't add it with our PAW files that hold 4f electrons in the core."], "caution": "Some of these results are doubtful; see the notes after them.", "structure": {"cell": {"a": 7.791, "c": 3.755}, "sites": [["Dy", "3f", 0.4027, 0, 0], ["Pd", "1a", 0, 0, 0], ["Pd", "2d", "1/3", "2/3", 0.5], ["Tl", "3g", 0.7319, 0, 0.5]], "relaxed_in": "r²SCAN", "before_relaxation": {"source": "a measured one from the Crystallography Open Database", "space_group": "P-62m", "cell": {"a": 7.72, "c": 3.73}, "sites": [["Dy", "3f", 0.415, 0, 0], ["Pd", "1a", 0, 0, 0], ["Pd", "2d", "1/3", "2/3", 0.5], ["Tl", "3g", 0.755, 0, 0.5]]}}, "values": {"formation_energy_eV_per_atom": -0.741, "energy_above_hull_meV_per_atom": 0, "band_gap_eV": 0.0, "states_at_fermi_level_per_eV_per_atom": 0.76, "unenhanced_sommerfeld_coefficient_mJ_per_K2_per_mol_of_atoms": 1.78, "density_g_per_cm3": 11.95, "volume_Å3_per_atom": 21.93, "magnetic_order_without_4f_moments": "none", "formation_energy_with_spin_orbit_eV_per_atom": -0.761, "band_gap_with_spin_orbit_eV": 0.0, "states_at_fermi_level_with_spin_orbit_per_eV_per_atom": 0.71, "dimensions_of_bonding": 3, "is_polar": false, "nearest_neighbours_Å": {"Pd–Tl": 2.81, "Dy–Pd": 3.03}, "neighbours": {"Dy": "5 Pd (4 at 3.03 and 1 at 3.14 Å) and 6 Tl (2 at 3.18 and 4 at 3.34 Å)", "Pd1": "6 Tl at 2.81 Å and 3 Dy at 3.14 Å", "Pd2": "3 Tl at 2.88 Å and 6 Dy at 3.03 Å", "Tl": "4 Pd (2 at 2.81 and 2 at 2.88 Å) and 6 Dy (2 at 3.18 and 4 at 3.34 Å)"}, "shortest_distances_of_other_pairs_Å": {"Tl–Tl": 3.62, "Dy–Dy": 3.76, "Pd–Pd": 3.76}, "lowest_mixture_of_other_formulas": [{"formula": "Dy2Pd2Tl", "space_group": "P4/mbm", "share_of_atoms": 0.833, "formation_energy_eV_per_atom": -0.868, "structure_is_by_analogy": true}, {"formula": "Tl", "share_of_atoms": 0.167}], "energy_above_that_mixture_meV_per_atom": -17}, "measured": ["Measured at an unlisted temperature: a = 7.720 Å and c = 3.730 Å (Zeitschrift für Metallkunde 64, 40, 1974; COD 1524359). The relaxed volume is 2.5% larger. In the measured cell, the relaxed fractional coordinates put every atom within 0.18 Å of its measured place. One Tl atom's 2 nearest Tl in the measured crystal lie at a mean of 3.28 Å, and in the relaxed one the same atoms lie at a mean of 3.62 Å. One Pd atom's 6 nearest Tl in the measured crystal lie at a mean of 2.66 Å, and in the relaxed one the same atoms lie at a mean of 2.81 Å. Either the calculation or the measurement may be at fault, since published coordinates are often much less sure than the cell.", "Measured: volume 21.39 Å³/atom (diffraction)."], "notes_on_the_results": {"notes": ["DFT reaches this structure both by itself and after a learned potential has taken the relaxation's first steps. No distortion of lower symmetry was looked for, except any that an order of spins or orbitals brings, so the crystal may be unstable against one.", "The formation energy is relative to hcp Dy (taken without spin, though weak 5d moments would lower it by about 20 meV per atom), fcc Pd (ferromagnetic in r²SCAN, unlike the real metal; the moments lower it by about 10 meV per atom) and hcp Tl.", "Learned potentials relaxed some other structures of this formula and put them higher, and DFT didn't calculate them, so one may still be lower. The nearest is in space group Pnma, and is estimated to lie about 50 meV per atom higher.", "The relaxed crystal is itself among the listed phases, one from the Materials Project, and the Materials Project or the COD lists a sample in its space group.", "No lower state came from starting with parallel or opposed spins."]}, "run_times": {"relaxation_and_ground_state": ["Our DFT code, r²SCAN single point, 9 runs (9 atoms): from 14 s (250 k-points, light settings) to 37 s (250 k-points, spin-polarised, light settings) on 4 vCPUs (AMD EPYC), summing to 3.2 min.", "Our DFT code, r²SCAN single point, 4 runs (18 atoms, spin-polarised, light settings): from 14 s (5×5×5 k-mesh) to 37 s (180 k-points) on 16 vCPUs (AMD EPYC), summing to 94 s.", "Our DFT code, r²SCAN relaxation, 2 runs (9 atoms): 22 s (112 k-points, 5 steps) and 27 s (250 k-points, 6 steps) on 4 vCPUs (AMD EPYC).", "Our DFT code, r²SCAN relaxation (9 atoms, 637 k-points, 5 steps): 17 s on 16 vCPUs (AMD EPYC).", "Our DFT code, r²SCAN single point with band energies (9 atoms, 275 k-points, bands at 132 k-points): 13 s on 16 vCPUs (AMD EPYC)."]}}